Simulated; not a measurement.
{"conductor": "CuAl2 (θ phase)", "boundary": "(101)[010] symmetric tilt boundary", "disorientation_deg": 77, "guest": "F as an interstitial", "series": ["The resistance that guests add to the (101)[010] symmetric tilt boundary of CuAl2 (θ phase)", "The resistance that F adds to conductors' grain boundaries"], "method": "Landauer transmission at zero bias between two semi-infinite perfect crystals, from plane-wave PAW DFT in our DFT code, in r²SCAN, PBEsol and LAK (the meta-GGA of Lebeda, Aschebrock and Kümmel), all on one structure. The junction's potential comes from a slab of 82 atoms, with about 15 Å or more of each crystal, k-points that span 38 Å or more, a Gaussian smearing of 0.1 eV and no search for lower electronic states. Each crystal's potential comes from a bulk run of its own. The plane waves fade out smoothly around 570 eV in r²SCAN, 510 eV in PBEsol and 570 eV in LAK. The conductance per area, G, is averaged over the electrons' energies at 300 K, with the atoms at rest, and is summed over 1,624 inequivalent k-points in r²SCAN, which the program refined. With G₁ and G₂ the perfect crystals' ballistic conductances, the specific resistance is 1/G − (1/G₁ + 1/G₂)/2, a formula that takes the arriving electrons' directions to be randomised. 1 fΩ m² is 10⁻¹⁵ Ω m². Those sizes and methods are of the cell with 4.34 guests per nm². The clean boundary has the same cutoffs, in its own repeat.", "structure_found_by": "The clean boundary is flat, ordered and at 0 K. 2,770 trials on interatomic potentials, ranked by the learned potential PET-MAD, proposed its forms, at the crystal's own composition. r²SCAN relaxed the best in a periodic bicrystal, whose boundaries are about 13 Å apart, and this is the lowest that ended soundly, or the simplest that ties with it. It was then set between two perfect crystals at r²SCAN's lattice, which were held at the offset of that bicrystal's grains, and r²SCAN relaxed the 21 Å between them again, in a slab with about 7 Å or more of each. At 1.08 guests per nm², a learned potential proposed the guest's sites, r²SCAN relaxed 4 of them, and the lowest sound one was taken. Each denser cell starts from that site in a smaller repeat, with no new search, so it needn't be the lowest form at its coverage, and whether it would form wasn't calculated. Every cell was relaxed as a bicrystal with guests at one of its two boundaries, whose grains could part and slide, and then between perfect crystals as the clean one was. The guests are an ordered array, and not a random one. The dilute guest had no moment over 0.1 μB, so no cell has spin.", "tests": "On 15 ordered grain boundaries in 11 conductors, 25 Å of each crystal in the slab changed the resistance by at most 0.5%. Relaxing a region about 10 Å thicker around each of those boundaries changed its resistance by at most 2%. As a second code, SIESTA with TBtrans repeated 200 of our smaller ordered boundaries in PBEsol, on the same structures and by the same formula. Of those, 95 had a guest, and 183 were drawn at random. It gave no result on 2 more. Our DFT code's whole resistance differed from SIESTA's by a median 1.3%, and by at most 20%. In seven null tests, in which the guest was the host's own atom in a shaken supercell, the resistance came within 1.5% of the clean boundary's, and our margin for a real change is twice that. Without the refined run, what the guests add in the main method moved by a median 0.2% of the clean boundary's resistance, and by at most 3%, in 51 cells of 19 cases. A null test at copper's coherent twin was then 3.6% off, so without that run the margin is 7% at a boundary that reflects under a tenth.", "lab_check": "We found no usable measurement of what a known amount of an impurity adds to a boundary's resistance. On elemental metals' clean boundaries this method missed its lab check, as in earlier studies, since real polycrystals resisted up to several times as much.", "the_dilute_site": {"about": "In r²SCAN, PBEsol and RPBE, on r²SCAN's structures, scaled to each method's lattice, at a fixed length and at 0 K. A negative energy favours the boundary over the guest's lowest such site in the bulk. In 20 tests, twice the area moved such an energy by about 0.04 eV on average (3 to 6% of the mean size), and by 0.2 eV at most. The lab check above isn't of these energies.", "sort": "an added atom", "distance_from_the_boundary's_plane_A": 0.29, "segregation_energy_eV": {"r²SCAN": -0.66, "PBEsol": -0.48, "RPBE": -0.51}}, "by_coverage": [{"guests_per_nm2": 1.08, "guests'_spacing_along_their_rows_and_between_those_A": [9.8, 9.5], "doubts": ["Some of these results are doubtful; see the notes after them."], "results": {"r²SCAN": {"specific_resistance_fOhm_m2": 0.764, "conductance_per_fOhm_m2": 0.5594, "perfect_crystal's_ballistic_conductance_per_fOhm_m2": 0.977, "percent_of_channels_reflected": 42.7, "program's_estimate_of_the_k_sum's_error_in_the_conductance_percent": 0.8}, "PBEsol": {"specific_resistance_fOhm_m2": 0.712, "conductance_per_fOhm_m2": 0.5879, "perfect_crystal's_ballistic_conductance_per_fOhm_m2": 1.01, "percent_of_channels_reflected": 41.9, "program's_estimate_of_the_k_sum's_error_in_the_conductance_percent": 0.7}, "LAK": {"specific_resistance_fOhm_m2": 0.781, "conductance_per_fOhm_m2": 0.5476, "perfect_crystal's_ballistic_conductance_per_fOhm_m2": 0.957, "percent_of_channels_reflected": 42.8, "program's_estimate_of_the_k_sum's_error_in_the_conductance_percent": 0.8}}, "clean_boundary's_specific_resistance_fOhm_m2": {"r²SCAN": 0.669, "PBEsol": 0.638, "LAK": 0.677}, "added_resistance_fOhm_m2": {"r²SCAN": 0.095, "PBEsol": 0.075, "LAK": 0.104}, "added_as_percent_of_the_clean": {"r²SCAN": 14, "PBEsol": 12, "LAK": 15}, "agreement": "All 3 methods with a value have it raise the resistance, by 12% to 15%.", "in_r²SCAN": {"guest's_neighbours_within_1.25_times_its_shortest_bonds_A": {"Al": [1.8, 1.89]}, "widening_over_the_clean_boundary_A": 0.08, "grains'_slide_from_the_start_A": 0.02, "largest_change_in_a_distance_under_3.5_A_from_the_start_A": 0.03, "guest's_Bader_charge_e": "left out, as the program doubted its basins"}, "notes_on_the_results": {"doubts": ["In r²SCAN and PBEsol and LAK this cell or the clean one lacks the second, refined self-consistent run, so their difference is less sure."]}}, {"guests_per_nm2": 4.34, "guests'_spacing_along_their_rows_and_between_those_A": [4.9, 4.7], "doubts": ["Some of these results are doubtful; see the notes after them."], "results": {"r²SCAN": {"specific_resistance_fOhm_m2": 1.11, "conductance_per_fOhm_m2": 0.4678, "perfect_crystal's_ballistic_conductance_per_fOhm_m2": 0.978, "percent_of_channels_reflected": 52.1, "program's_estimate_of_the_k_sum's_error_in_the_conductance_percent": 0.7}, "PBEsol": {"specific_resistance_fOhm_m2": 1.0, "conductance_per_fOhm_m2": 0.5018, "perfect_crystal's_ballistic_conductance_per_fOhm_m2": 1.01, "percent_of_channels_reflected": 50.4, "program's_estimate_of_the_k_sum's_error_in_the_conductance_percent": 0.7}, "LAK": {"specific_resistance_fOhm_m2": 1.16, "conductance_per_fOhm_m2": 0.4533, "perfect_crystal's_ballistic_conductance_per_fOhm_m2": 0.958, "percent_of_channels_reflected": 52.7, "program's_estimate_of_the_k_sum's_error_in_the_conductance_percent": 0.7}}, "clean_boundary's_specific_resistance_fOhm_m2": {"r²SCAN": 0.669, "PBEsol": 0.638, "LAK": 0.677}, "added_resistance_fOhm_m2": {"r²SCAN": 0.446, "PBEsol": 0.367, "LAK": 0.485}, "added_as_percent_of_the_clean": {"r²SCAN": 67, "PBEsol": 57, "LAK": 72}, "agreement": "All 3 methods with a value have it raise the resistance, by 57% to 72%.", "in_r²SCAN": {"guest's_neighbours_within_1.25_times_its_shortest_bonds_A": {"Al": [1.8, 1.93]}, "widening_over_the_clean_boundary_A": 0.44, "grains'_slide_from_the_start_A": 0.01, "largest_change_in_a_distance_under_3.5_A_from_the_start_A": 0.79, "guest's_Bader_charge_e": "left out, as the program doubted its basins"}, "notes_on_the_results": {"doubts": ["From its start at the searched site the grains slid by 0.0 Å, and neighbours' distances changed by up to 0.8 Å. So the boundary has changed its form, and the added resistance includes that.", "In r²SCAN and PBEsol and LAK this cell or the clean one lacks the second, refined self-consistent run, so their difference is less sure."]}}], "the_boundary": {"about": "In r²SCAN, for the clean boundary in the periodic bicrystal. A bond joins unlike atoms within 3.2 Å. An atom is disturbed if its neighbours lie, as a root mean square, over a tenth of the shortest bond from their places in either grain. So small an energy is sensitive to the k-points. ", "lattice_constants_A": [6.001, 6.001, 4.8], "energy_J_m2": 0.232, "excess_volume_A3_per_A2": 0.16, "repeat's_area_A2": 23.1, "the_boundary's_plane_is": "a mirror", "disturbed_atoms_per_nm2": 13.0, "net_bonds_missing_per_nm2": 0.0, "shortest_distances_A": {"bicrystal": {"Al–Al": 2.66, "Al–Cu": 2.4, "Cu–Cu": 2.41}, "bulk": {"Al–Al": 2.7, "Al–Cu": 2.56, "Cu–Cu": 2.4}}}, "structure_at_4.34_guests_per_nm2": {"guest's_place_among_the_atoms_between_counted_from_0": 18, "repeat_in_the_plane_A": [[3.0007, 3.8423, 0.0], [-3.0007, 3.8423, 0.0]], "lower_crystal": {"fills_the_heights_below_A": 2.919, "vectors_A": [[3.0007, 3.8423, 0.0], [-3.0007, 3.8423, 0.0], [0.0, 2.9978, 3.7484]], "atoms_A": [["Cu", -5.995, 4.568, 7.604], ["Cu", -5.995, 6.067, 9.479], ["Al", -2.038, 3.072, 7.264], ["Al", -6.95, 3.721, 9.819], ["Al", -5.039, 2.222, 7.945], ["Al", -3.95, 4.571, 9.138]]}, "atoms_between_A": [["Al", 0.968, 3.914, 3.509], ["Cu", 0.01, 1.57, 3.851], ["Al", -2.036, 3.069, 4.204], ["Al", -0.947, 5.41, 5.397], ["Cu", 0.02, 3.067, 5.725], ["Al", 2.069, 4.559, 6.064], ["Al", -2.014, 3.07, 7.271], ["Cu", 0.032, 4.572, 7.601], ["Al", 0.988, 2.22, 7.935], ["Al", 2.089, 4.565, 9.1], ["Cu", 0.02, 6.092, 9.509], ["Al", -0.931, 3.786, 9.786], ["Al", 1.019, 2.266, 11.009], ["Cu", 2.982, 3.808, 11.476], ["Al", 1.415, 5.674, 11.494], ["Al", -1.543, 3.582, 13.496], ["Al", 1.53, 3.394, 13.496], ["Cu", -0.076, 1.588, 13.496], ["F", -0.021, 4.543, 13.496], ["Al", 1.414, 5.672, 15.498], ["Cu", 2.981, 3.807, 15.516], ["Al", 1.018, 2.264, 15.982], ["Al", -0.932, 3.785, 17.205], ["Cu", 0.019, 6.091, 17.483], ["Al", 2.088, 4.564, 17.891], ["Al", 0.988, 2.218, 19.057], ["Cu", 0.031, 4.57, 19.39], ["Al", -2.014, 3.068, 19.72], ["Al", 2.068, 4.557, 20.927], ["Cu", 0.02, 3.065, 21.266], ["Al", -0.947, 5.409, 21.594], ["Al", -2.037, 3.068, 22.787], ["Cu", 0.009, 1.568, 23.141], ["Al", 0.968, 3.912, 23.482]], "upper_crystal": {"fills_the_heights_above_A": 24.072, "vectors_A": [[-3.0007, -3.8423, 0.0], [3.0007, -3.8423, 0.0], [0.0, -2.9978, 3.7484]], "atoms_A": [["Cu", 6.008, 3.068, 21.261], ["Cu", 6.008, 1.569, 23.135], ["Al", 2.051, 4.564, 20.921], ["Al", 6.963, 3.916, 23.475], ["Al", 5.052, 5.415, 21.601], ["Al", 3.963, 3.065, 22.795]]}}, "run_times": ["r²SCAN relaxation between two leads, in our DFT code, 3 runs (57 to 229 atoms): 10 to 20 s each on one H200.", "r²SCAN relaxation of a bicrystal and its third vector, in our DFT code, 2 runs (168 to 169 atoms): 9 to 12 s each on one H200.", "r²SCAN transmission in our DFT code (325 atoms): 468 s on one H100.", "PBEsol transmission in our DFT code (325 atoms): 392 s on one H100.", "LAK transmission in our DFT code (325 atoms): 467 s on one H100.", "r²SCAN transmission in our DFT code, 2 runs (81 to 82 atoms): 1,113 to 2,190 s each on 32 vCPUs (AMD EPYC, Intel Xeon).", "PBEsol transmission in our DFT code, 2 runs (81 to 82 atoms): 625 to 2,327 s each on 32 vCPUs (AMD EPYC, Intel Xeon).", "LAK transmission in our DFT code, 2 runs (81 to 82 atoms): 766 to 1,171 s each on 32 vCPUs (AMD EPYC).", "r²SCAN relaxation of a bicrystal and its third vector, in our DFT code, 2 runs (42 to 43 atoms): 22 to 67 s each on 16 vCPUs (AMD EPYC)."]}